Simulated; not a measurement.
{"formula": "Ag8GeTe6", "space_group": "P1", "property": "relaxed structure and formation energy", "method": {"name": "r²SCAN+rVV10", "program": "dft"}, "notes": ["The values with spin–orbit coupling rest on a further run, with no atom moved. All the others leave it out.", "The hull is built from a list of measured and predicted phases of these elements, in the same method. Most of those were relaxed by a learned potential and then loosely by DFT, which in a few left the potential's cell as it was.", "In our tests the cohesive energies of 22 transition metals missed by 0.4 eV per atom on average, and a compound carries its elements' errors in proportion.", "A label such as Ag1 counts that element's sites, in the structure's order.", "The formation energy is relative to fcc Ag, diamond Ge and trigonal Te.", "r²SCAN+rVV10 puts Cu's and Ag's filled d levels too high, so such a compound's gap is typically 0.6 to 1.1 eV too narrow, and can close."], "caution": "Some of these results are doubtful; see the notes after them.", "values": {"formation_energy_eV_per_atom": -0.062, "energy_above_hull_meV_per_atom": 14, "cohesive_energy_eV_per_atom": 3.02, "band_gap_eV": 0.42, "gap_is_direct": false, "least_direct_gap_eV": 0.44, "density_g_per_cm3": 7.28, "volume_Å3_per_atom": 25.86, "magnetic_order": "none", "formation_energy_with_spin_orbit_eV_per_atom": -0.055, "band_gap_with_spin_orbit_eV": 0.37, "least_direct_gap_with_spin_orbit_eV": 0.37, "dimensions_of_bonding": 3, "is_polar": true, "nearest_neighbours_Å": {"Ge–Te": 2.54, "Ag–Te": 2.75}, "neighbours": {"Ag1": "3 Te (1 at 2.80, 1 at 2.81 and 1 at 2.84 Å) and 5 Ag at 2.91 to 3.50 Å", "Ag2": "4 Te (1 at 2.84, 2 at 2.86 and 1 at 2.96 Å) and 3 Ag (1 at 2.87, 1 at 2.97 and 1 at 3.50 Å) [AgTe₄, with angles of 88 to 127°]", "Ag3": "4 Te (2 at 2.80, 1 at 3.25 and 1 at 3.42 Å) and 5 Ag (4 at 2.84 to 3.05 and 1 at 3.58 Å) [1 more Te at 4.03 Å]", "Ag4": "4 Te at 2.77 to 2.96 Å and 2 Ag at 2.97 and 3.00 Å [AgTe₄, with angles of 100 to 122°]", "Ag5": "4 Te (3 at 2.76 to 2.96 and 1 at 3.40 Å) and 3 Ag (1 at 2.90, 1 at 3.00 and 1 at 3.05 Å) [AgTe₄, with angles of 86 to 137°]", "Ag6": "3 Te (1 at 2.75, 1 at 2.78 and 1 at 3.19 Å) and 4 Ag at 2.92 to 3.16 Å", "Ag7": "4 Te at 2.80 to 3.03 Å and 4 Ag (3 at 2.91 to 2.97 and 1 at 3.58 Å)", "Ag8": "3 Te (1 at 2.77, 1 at 2.82 and 1 at 2.92 Å) and 4 Ag at 2.84 to 3.16 Å", "Ge": "4 Te at 2.54 to 2.59 Å [GeTe₄ tetrahedron, angles 102 to 118°]", "Te1": "7 Ag (6 at 2.77 to 2.96 and 1 at 3.40 Å)", "Te2": "1 Ge at 2.56 Å and 3 Ag (1 at 2.75, 1 at 2.77 and 1 at 3.03 Å)", "Te3": "1 Ge at 2.54 Å and 3 Ag (1 at 2.77, 1 at 2.84 and 1 at 3.19 Å)", "Te4": "1 Ge at 2.59 Å and 5 Ag at 2.82 to 3.25 Å", "Te5": "6 Ag at 2.76 to 2.87 Å", "Te6": "1 Ge at 2.58 Å and 5 Ag (4 at 2.81 to 2.93 and 1 at 3.42 Å)"}, "shortest_distances_of_other_pairs_Å": {"Ag–Ge": 3.6}, "lowest_mixture_of_other_formulas": [{"formula": "Ag2Te", "space_group": "P2_1/c", "share_of_atoms": 0.8, "formation_energy_eV_per_atom": -0.081, "structure_is_from": "the Materials Project"}, {"formula": "GeTe", "space_group": "R-3m", "share_of_atoms": 0.133, "formation_energy_eV_per_atom": -0.069, "structure_is_from": "Alexandria"}, {"formula": "Te", "share_of_atoms": 0.067}], "energy_above_that_mixture_meV_per_atom": 12}, "measured": ["Measured on Ag8GeTe6 (F-43m): density 7.31 g/cm³ (theoretical density from X-ray cell).", "Measured on Ag8GeTe6 (F-43m): density 7.22 g/cm³ (298 K, directly measured density).", "Measured on Ag8GeTe6 (F-43m): density 7.22 g/cm³ (298 K, directly measured, not X-ray).", "Measured on Ag8GeTe6 (F-43m): formation enthalpy -217.5 kJ/mol (EMF with solid Ag+ electrolyte).", "Measured on Ag8GeTe6 (γ, F-43m): formation enthalpy -221 kJ/mol (298 K, EMF).", "Measured on Ag8GeTe6 (F-43m): optical gap 0.47 eV (295 K, absorption edge).", "Measured on Ag8GeTe6 (F-43m): optical gap 0.43 eV (293 K, absorption edge)."], "structure": {"cell": {"a": 8.143, "b": 8.101, "c": 8.294, "alpha": 60.13, "beta": 59.06, "gamma": 61.28}, "sites": [["Ag", "1a", 0, 0, 0], ["Ag", "1a", 0.0116, 0.3631, 0.532], ["Ag", "1a", 0.0044, 0.7627, 0.4223], ["Ag", "1a", 0.4479, 0.6162, 0.5453], ["Ag", "1a", 0.5609, 0.954, 0.4779], ["Ag", "1a", 0.751, 0.101, 0.757], ["Ag", "1a", 1.0461, 0.713, 0.8547], ["Ag", "1a", 0.8297, 0.1832, 0.3128], ["Ge", "1a", 0.5294, 0.5381, 0.0084], ["Te", "1a", 0.1267, 0.9977, 0.4727], ["Te", "1a", 0.4036, 0.3581, 0.9329], ["Te", "1a", 0.4195, 0.9178, 0.8737], ["Te", "1a", 0.416, 0.3902, 0.3936], ["Te", "1a", 0.8206, 0.6947, 0.263], ["Te", "1a", 0.9165, 0.4133, 0.8885]], "relaxed_in": "r²SCAN+rVV10", "before_relaxation": {"source": "a calculated one from the Alexandria database", "space_group": "P1", "cell": {"a": 8.102, "b": 8.174, "c": 8.283, "alpha": 62.04, "beta": 62.16, "gamma": 63.38}, "sites": [["Ag", "1a", 0, 0, 0], ["Ag", "1a", 0.0092, 0.3903, 0.5343], ["Ag", "1a", 0.0932, 0.7699, 0.372], ["Ag", "1a", 0.4259, 0.6447, 0.5352], ["Ag", "1a", 0.5385, 0.9569, 0.5377], ["Ag", "1a", 0.68, 0.2082, 0.6981], ["Ag", "1a", 0.831, 0.7985, 0.9222], ["Ag", "1a", 0.8457, 0.1715, 0.3117], ["Ge", "1a", 0.5075, 0.5146, 0.0225], ["Te", "1a", 0.0678, 0.9959, 0.5649], ["Te", "1a", 0.3384, 0.3946, 0.9191], ["Te", "1a", 0.412, 0.8891, 0.9364], ["Te", "1a", 0.4139, 0.3792, 0.4025], ["Te", "1a", 0.793, 0.7262, 0.3068], ["Te", "1a", 0.8902, 0.4099, 0.9147]]}}, "notes_on_the_results": {"notes": ["DFT reaches this structure both by itself and after a learned potential has taken the relaxation's first steps. No distortion of lower symmetry was looked for, except any that an order of spins or orbitals brings, so the crystal may be unstable against one.", "With a gap as narrow as this crystal's, r²SCAN+rVV10 can put the wrong valley lowest, as it does in Ge.", "The crystal's relaxation moved far from the starting structure.", "Through its 3 to 4 Te, each Ag shares a face with 0 to 1 Ag, edges with 0 to 3 Ag and 0 to 1 Ge, and corners with 10 to 14 Ag (Ag–Te–Ag 60 to 167°) and 0 to 2 Ge. Through its 4 Te, Ge shares an edge with 1 Ag, and corners with 14 Ag.", "The crystal lies 14 meV per atom above another structure of this formula, one built by analogy with a form of Ag₈GeS₆, in space group Pna2_1. That structure has a formation energy of −0.076 eV per atom and 25.4 Å³ per atom, and is listed with 60 atoms in its primitive cell. On its own mesh of k-points, that structure's gap is zero in r²SCAN+rVV10.", "No moments survive from a start with parallel spins.", "The band gap is indirect, from a point near k = (0.05, −0.1, 0) to Γ. At their nearest, the two edges' k-points lie 0.11 Å⁻¹ apart. The least direct gap lies at Γ. Here k is in the reciprocal axes of the conventional cell.", "Spin–orbit coupling changes the gap by at most a third, and on average narrows the direct gaps by under a third of the least one, so the bands are taken not to be inverted by it. Its band edges weren't searched for again with spin–orbit coupling, so its gap with that may be too wide."], "on_the_method": {"known_error": "On compounds with a large volume per atom in our tests, it missed measured formation enthalpies by 0.06 eV per atom and volumes by 1.7% on average. Its competing phases and elements may have used any of our builds. Put on one zero, their energies agreed within 0.13 meV per atom in nine of ten, but about one magnetic run in fifty ended in another state."}}, "run_times": {"relaxation_and_ground_state": ["The learned potential PET-MAD, first guess at the structure, which DFT may not use (15 atoms): 9 s on 4 vCPUs (Intel Xeon).", "r²SCAN+rVV10 single point, 5 runs (15 atoms): from 14 s (3×3×3 k-mesh, spin-polarised) to 61 s (192 k-points) on 16 vCPUs, summing to 2.5 min.", "r²SCAN+rVV10 single point (15 atoms, 3×3×3 k-mesh): 26 s on 4 vCPUs (Intel Xeon).", "r²SCAN+rVV10 relaxation, 2 runs (15 atoms): 28 s (3×3×3 k-mesh, 8 steps) and 79 s (120 k-points, 11 steps) on 16 vCPUs.", "r²SCAN+rVV10 single point with band energies, 2 runs (15 atoms, 4×4×4 k-mesh): 32 s (bands at 22 k-points) and 2.0 min (bands at 228 k-points) on 16 vCPUs (Intel Xeon).", "r²SCAN+rVV10+SOC single point with band energies (15 atoms, 3×3×3 k-mesh, bands at 14 k-points): 24 s on 16 vCPUs (AMD EPYC).", "Together these used 1.9 vCPU-hours."]}}